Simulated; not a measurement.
{"formula": "MgMnWO6", "space_group": "P4_2nm", "property": "magnetocrystalline anisotropy and orbital moments", "method": {"name": "r²SCAN with spin–orbit coupling, in the projected form, by second variation, without the spins' canting", "program": "dft", "known_error": "On insulators with first-row d³ or high-spin d⁵ ions in our tests, it missed the measured anisotropy by up to 0.35 meV per magnetic atom. On eight of those in the DFT code, second variation missed by up to 0.13 meV, which was half of that crystal's measured value, and gave the wrong sign for one with a tiny anisotropy. r²SCAN has no unique form for spins that can tilt. On 60 random magnets with small cells, in the DFT code but with older PAW data and coarser k-meshes, the spin–orbit part in its multicollinear form, which we trust less, differed from the projected form's by a median of 21%, and had the other sign for 6."}, "notes": ["Spin–orbit coupling is added to the collinear state by second variation. In r²SCAN the spin moments within atomic spheres are Mn ±2.48 μB. This calculation leaves out the U, so its moments and gap differ from the ground state's. Without spin–orbit coupling, and on a rough k-mesh, the gap is about 1.5 eV.", "With so heavy an element, second variation can be a third off a self-consistent result.", "The anisotropy is for 0 K, and includes the dipolar energy. We haven't tested the orbital moments against measurements.", "The remaining notes are on the crystal's structure and ground state.", "In our tests on oxides, the gap in r²SCAN with a U missed measured ones by 0.5 eV on average, and was about as often too wide as too narrow.", "r²SCAN+U can choose the wrong magnetic order, or give one to a crystal that really has none."], "caution": "Some of these results are doubtful; see the notes after them.", "values": {"anisotropy_constant_MJ_per_m3": -0.086, "anisotropy_energy_meV_per_magnetic_atom": -0.05, "easy_plane_at_right_angles_to": "c", "direction_is_clear_of_the_known_error": false, "orbital_moments_μB": {"spins along c": {"Mn": -0.017}, "spins along a": {"Mn": -0.022}}}, "structure": {"cell": {"a": 4.582, "c": 8.852}, "sites": [["Mg", "2a", 0, 0, 0], ["Mn", "2a", 0, 0, 0.3293], ["W", "2a", 0, 0, 0.667], ["O", "4c", 0.1848, 0.1848, 0.4954], ["O", "4c", 0.2024, 0.2024, 0.1739], ["O", "4c", 0.2072, 0.2072, 0.8169]], "relaxed_in": "r²SCAN+U (U = 1.7 eV on Mn and 3 eV on W)", "starting_structure": "a calculated one from the Alexandria database"}, "ground_state": {"method": "r²SCAN+U", "program": "dft", "energy_above_hull_meV_per_atom": 61, "magnetic_order": "antiferromagnetic"}, "notes_on_the_results": {"notes": ["In the calculated order, spins are opposed in all of the Mn–Mn pairs at 4.58 Å and in half at 5.48 Å. The real crystal's pattern can be another.", "The spins come out lying in the plane at right angles to c. Along c they cost 0.050 meV per magnetic atom more, so K = −0.086 MJ/m³. K is less than semilocal functionals usually miss by in an insulator, so which direction is easier isn't settled.", "In meV per magnetic atom, the energy along a less that along c is made of −0.060 from spin–orbit coupling in second variation and +0.011 from the dipolar fields between the atoms (without a sample's shape). Half the change in each element's spin–orbit energy is Mg +0.000, Mn −0.036, W −0.018, O −0.005. That splits what two elements cause together equally between them, and would add up to the first part if second order were exact.", "Orbital moments are means over a site's atoms, projected on orthogonalised (Löwdin) atomic orbitals, in second variation, and positive where parallel to the atom's spin.", "The dipolar part is summed over the spin density of the run without spin–orbit coupling. It leaves out each atom's field on itself, taking an atom to be all the points that lie nearest to it. With touching spheres as the atoms, it would be +0.008 meV per magnetic atom, in place of +0.011.", "In its projected form, r²SCAN sees the spin density only along the direction that is being tested, so a tilt of the spins away from that direction has no exchange field. Symmetry lets the spins cant when they lie along some of these directions. The projected form leaves out the energy of that canting, which can exceed the whole anisotropy, and reverse its sign. Second variation in the multicollinear form, which includes canting but can also give an ion a false anisotropy, above all one of spin ½, would make the whole energy along a less that along c −0.012 meV per magnetic atom, in place of −0.050.", "The finest k-mesh has 256 points, with a smearing of 0.05 eV. The directions are compared by their free energies at that smearing. The PAW data and the cutoff, of 594 eV, are the defaults of the DFT code."]}, "run_times": {"this_property": ["r²SCAN single point (36 atoms, 32 k-points, spin-polarised): 39 s on 8 vCPUs (Intel Xeon).", "NumPy and SciPy, dipolar sum over the spin density: 30 s on 8 vCPUs (Intel Xeon).", "r²SCAN single point with force-theorem magnetic anisotropy, continued from the converged state, 3 runs (36 atoms, 32 k-points, spin-polarised): from 2.4 min to 8.2 min (256-point k-mesh for the non-self-consistent bands) on 8 vCPUs (Intel Xeon), summing to 16 min.", "Together these used 2.2 vCPU-hours."]}}